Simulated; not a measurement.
{"formula": "LaBi3", "space_group": "I4/mmm", "property": "Bader charges", "method": {"name": "r²SCAN+rVV10, with Bader's analysis of the density", "program": "our DFT code", "known_error": "In our tests on over 100 crystals, our DFT code's and VASP's mean charges of an element differed by 0.01 e in the median, and by about 0.3 e at most, in perchlorates, where our DFT code's match a calculation with all the electrons."}, "notes": ["Sites are numbered by element in the order of the structure's list, and are given only where an element's atoms differ by 0.05 e or more.", "A Bader charge is not an oxidation state: in a salt it's usually smaller, and in an alloy it also counts how the atoms share the space.", "Our own script averages the atoms' charges, and gives any maximum of the density on a bond between two like atoms of a non-metal or metalloid to those atoms.", "Electrons between the atoms, as in an electride, count as an atom's unless the density has a maximum there.", "The values leave out spin–orbit coupling."], "caution": "The crystal's structure or ground state is in some doubt; see the notes after the results.", "values": {"mean_charges_e": {"La": 1.42, "Bi": -0.47}, "charges_of_unlike_sites_e": {"Bi1": -0.71, "Bi2": -0.35}, "mean_basin_volumes_Å3": {"La": 24.2, "Bi": 33.4}}, "structure": {"cell": {"a": 4.712, "c": 11.209}, "sites": [["La", "2a", 0, 0, 0], ["Bi", "2b", 0, 0, 0.5], ["Bi", "4d", 0, 0.5, 0.25]], "relaxed_in": "r²SCAN+rVV10", "starting_structure": "a calculated one from the Alexandria database"}, "ground_state": {"method": "r²SCAN+rVV10", "program": "our DFT code", "energy_above_hull_meV_per_atom": 56, "magnetic_order": "none"}, "notes_on_the_results": {"notes": ["The remaining notes are on the crystal's structure and ground state.", "Another structure of this formula, one from the Materials Project in space group Pm-3m, lies 28 meV per atom below the crystal."]}, "run_times": {"this_property": ["Our DFT code, r²SCAN+rVV10 single point with Bader charges (4 atoms, 1,600 k-points): 16 s on 4 vCPUs (AMD EPYC)."]}}